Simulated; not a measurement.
{"formula": "ScHf2", "space_group": "C2/c", "property": "plasma frequency and Fermi velocity", "method": {"name": "r²SCAN", "program": "The DFT code and BoltzTraP2 26.3.1", "known_error": "In our tests on 28 metals, its plasma frequencies missed the measured ones by 13% in the median and were mostly too high, most of all in the magnets Fe and FeSn, at 1.7 and 2.6 times the measured."}, "notes": ["BoltzTraP2 interpolated the bands from 1152 irreducible k-points. The sums over the Fermi surface are at 300 K, without spin–orbit coupling. The plasma frequency is Drude's, unscreened. All electrons are taken to have one mean free path λ, which isn't calculated. Correlations that make electrons heavier are left out."], "structure": {"cell": {"a": 9.699, "b": 5.605, "c": 5.968, "beta": 122.42}, "sites": [["Sc", "4e", 0, 0.0887, 0.25], ["Hf", "8f", 0.1653, 0.4212, 0.7562]], "relaxed_in": "r²SCAN", "starting_structure": "a calculated one from the Alexandria database"}, "values": {"plasma_frequency_eV": 3.0, "rms_fermi_velocity_1e5_m_per_s": 3.12, "resistivity_times_mean_free_path_1e-16_ohm_m2": 18.4, "lowest_plasma_frequency_eV": 2.86, "highest_plasma_frequency_eV": 3.12, "resistivity_times_mean_free_path_along_best_axis_1e-16_ohm_m2": 17.4, "resistivity_times_mean_free_path_along_worst_axis_1e-16_ohm_m2": 20.2}, "ground_state": {"method": "r²SCAN", "program": "dft", "energy_above_hull_meV_per_atom": 9, "magnetic_order": "none"}, "notes_on_the_results": {"notes": ["The plasma frequency is 3.12 eV at 8° from a, 3.01 along b and 2.86 at 8° from the normal to the ab plane, with a root mean square of 3.00. On their own k-mesh, these sums have 0.81 states per eV and atom at the Fermi level.", "The resistivity times λ is 17.4 × 10⁻¹⁶ Ω m² at 11° from a, 17.7 along b and 20.2 at 11° from the normal to the ab plane, with a harmonic mean of 18.4."]}, "run_times": {"this_property": ["r²SCAN single point with band energies, 5 runs (6 atoms, 336 k-points): from 11 s (bands at 168 k-points) to 20 s (bands at 1,152 k-points) on 16 vCPUs (AMD EPYC), summing to 72 s.", "BoltzTraP2, band interpolation and Boltzmann transport, 3 runs (6 atoms, 6 bands): from 3 s (168 irreducible k-points) to 6 s (1,152 irreducible k-points) on 4 vCPUs (Intel Xeon), summing to 13 s.", "Together these used 20 vCPU-minutes."]}}